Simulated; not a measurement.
{"subject": "A step of wet etching: the Si–O bond of Si(OH)₂F–OSiH₃, attacked in water by H₃O⁺ (hydrolysis), with no further water molecules", "context": "The cluster is a free molecule that stands for one site of SiO₂, with no lattice to hold it. The etchant is met in acid baths. Clusters and etchants are crossed systematically, so this needn't be a workable etch, and one step's rate isn't a film's etch rate.", "cluster_smiles": "O[Si:1](O)(F)[O:2][SiH3]", "etchant_smiles": "[OH3+:3]", "numbered_atoms": "1 is the centre, 2 leaves it, and 3 or an atom like it attacks. Protons on N, O, S and halogens are free to move, so the names are of the starting forms.", "total_charge": 1, "method": {"search": "A learned potential (OrbMol-v2), with a correction for the solvent that we fitted to DFT, searched at random for the complexes, intermediates and saddles, with protons passing directly or by way of the other molecules. It kept only paths on which the named etchant breaks the named bond, though a water may bind the centre too, and which leave the cluster's other bonds whole. So an attack by another of the molecules, on another bond or on a capping group may be faster. Most of that search ran on a quicker network that we taught to copy the potential, which then refined the lowest. All structures are closed shells, so no path by way of radicals, or of the solid's own electrons and holes, was searched.", "structures_and_vibrations": "B3LYP-D4 in PySCF, in a C-PCM continuum of water with SMD's radii (but at least 2 Å for metals), then converged the lowest candidates, followed each saddle downhill to both its ends by relaxations in short steps, and gave the vibrations, by differences of its forces. Its basis is def2-SVP on H to F, and def2-TZVP on heavier atoms without the main groups' f functions, with diffuse functions on N, chalcogens and halogens. Every structure, vibration and energy here is from DFT or beyond. ", "energies": "Final energies are single points by PySCF, in the def2-TZVPD basis with density fitting, in SMD's continuum of water at 25 °C, with SMD18's radii for Br and I and at least 2 Å for each metal. Elements past Kr have def2's scalar-relativistic core potentials, and there is no other relativity, no spin–orbit coupling and no counterpoise correction. The second continuum is C-PCM, with 1.2 times the van der Waals radii (1.32 Å for H, and at least 2.4 Å for metals) and no surface tensions. The values in a vacuum are on the same structures. There most ions with two or more negative charges don't bind their last electrons, which only the basis holds in. CCSD(T) is a composite estimate of its basis limit in a vacuum, with ωB97M-V's solvation energy added: Hartree–Fock in quadruple zeta, MP2's correlation extrapolated from triple and quadruple zeta (both by PySCF), and Psi4's DLPNO-CCSD(T) less its local MP2 in triple zeta, with its normal cut-offs, but for a tight one on pairs and looser ones on triples. The bases are jun-cc-pV(n+d)Z for H, B to F and Al to Cl, cc-pwCVnZ for the d block, and aug-cc-pwCVnZ less its highest diffuse shell for the heavier p block, with core potentials from Cu on. The d block's outer cores and the heavier p block's d shells are correlated, and other cores are frozen. On 14 small reactions of ours, the local approximation was 0.014 eV (0.6% of their mean size) from canonical CCSD(T) on average, and at most 0.04 eV (3%), and bound every complex a little too weakly.", "charges_and_bond_orders": "Charges, Wiberg's bond orders (both in intrinsic atomic orbitals) and frontier levels are ωB97M-V's in SMD. Atoms are numbered by their lines in that point's own structure, and angles are in degrees.", "free_energies": "A free energy adds to each method's energy the zero-point and thermal terms of a rigid rotor and harmonic oscillator, with Grimme's free-rotor entropy for soft modes, at 1 mol/L. Each state is the lowest arrangement that was found for it, with no symmetry number or entropy of conformers, so values are for one bond. Changes of conformer and of hydrogen bonds, the moves of protons away from an intermediate's centre or within the reactants' and products' complexes, and a metal's uptake of water are all taken to be fast.", "barriers_and_rates": "The barrier is the largest rise in free energy along the path, from the separate reactants, their complex, or any intermediate that is reached before that rise's top. B3LYP-D4, with estimated thermal terms, judges which minima off the path are so reached. But where such a minimum seemed deep enough to raise the barrier, and its way in lay within about 30 kJ/mol of that top, ωB97M-V at 25 °C settles it for all methods. Every method's barrier is along the path that is lowest by ωB97M-V, which needn't be its own lowest. Rates are Eyring's, with no tunnelling or recrossing. The continuum is that of pure water at 25 °C at every temperature, which is a rough stand-in for a hot or concentrated bath, and its own entropy is counted in the energy. Bringing molecules together costs a gas's entropy here, so a barrier from the separate reactants probably grows too fast with temperature, by roughly 15 kJ/mol in 100 K, and these rates give no reliable activation energy."}, "known_errors": "These calculations missed their check against measurements, in every method. On 31 measured rates of molecules in water, ωB97M-V's barriers are 13 kJ/mol (17%) off on average, which is over a hundredfold in rate. It orders 49 of 53 clearly different pairs of molecules' rates rightly, but its differences are about as far off as the measured ones are large. Against 19 etch rates of Si, Ge and their compounds, each taken as one site's barrier, it's 27 kJ/mol (30%) off, and orders only 16 of 21 clear pairs rightly, so it doesn't predict selectivities. Its 22 activation energies are 30 kJ/mol (51%) too low on average. No molecule tested an oxidation, fluoride's attack on Si, or any bond of Si or Ge but Si–O, and nothing tested HfO₂, ZrO₂, a low-k film or any III–V compound but AlN. For Si–O bonds, ωB97M-V's barriers are 13 kJ/mol (19%) too high on average for four methylsiloxanes with H₃O⁺ and OH⁻, but 30 (30%) too low against six etch rates of silica. The continuum alone hydrates a small ion too weakly, so with few waters the separate reactants lie too high, by tens of kJ/mol where there are none, and the levels above them are too low. The barrier can still be much higher, with so little water to carry a proton or hydrate the group that leaves. Water's own path also runs in such a bath, so a barrier above water's doesn't mean that this etchant slows the step. In our own tests, three new searches in place of the one, with an earlier and less thorough way of following them up, moved 102 barriers by 4 kJ/mol (6%) on average, 13 of them by over 10, and by at most 26. Converging and vibrating the structures again in a triple-zeta basis on every atom moved 21 smaller cases' barriers by 1.2 kJ/mol (1.4%) on average, and by at most 4. The forces leave out the grid's response. Adding it, on a finer grid, moved 34 structures' free energies by 0.3 kJ/mol on average (0.4% of a typical barrier), and by at most 3.", "separate_reactants": {"about": "The zero of every level is the cluster alone at 1 mol/L, and the etchant together with its waters at 1 mol/L, each in the continuum.", "cluster": {"centre": "Si2", "centre's_charge": 2.03, "centre's_neighbours": [{"atoms": "Si2–O5", "group": "O(Si), which leaves", "length_ang": 1.601, "bond_order": 0.75, "charge": -1.02, "hydrogen_bonds_accepted": 0}, {"atoms": "Si2–O1", "group": "OH", "length_ang": 1.622, "bond_order": 0.77, "charge": -0.91, "hydrogen_bonds_accepted": 0, "angle_from_the_leaving_atom": 113}, {"atoms": "Si2–O3", "group": "OH", "length_ang": 1.62, "bond_order": 0.77, "charge": -0.91, "hydrogen_bonds_accepted": 0, "angle_from_the_leaving_atom": 109}, {"atoms": "Si2–F4", "group": "F", "length_ang": 1.611, "bond_order": 0.62, "charge": -0.59, "hydrogen_bonds_accepted": 0, "angle_from_the_leaving_atom": 107}], "highest_filled_eV": -11.373, "lowest_empty_eV": 0.613, "imaginary_modes_counted_as_real_per_cm": ["38i"]}, "etchant_with_its_waters": {"molecules": "H₃O⁺", "highest_filled_eV": -15.674}}, "mechanism": "associative: the centre takes a new group, and the bond breaks afterwards", "lowest_path_found": [{"point": "the reactants' complex", "molecules": "Si₂H₅O₃F + H₃O⁺", "free_energy_at_25_C_kJ_per_mol": {"ωB97M-V": 7.5, "PBE0-D3(BJ)": -0.1, "r²SCAN-D4": 2.7, "LC-ωPBE-D3(BJ)": 4.5, "CCSD(T)": 9.3, "ωB97M-V in C-PCM": 1.8}, "energy_without_thermal_terms_by_ωB97M-V_kJ_per_mol": -32.9, "centre": "Si2", "centre's_charge": 2.04, "centre's_neighbours": [{"atoms": "Si2–O5", "group": "O(Si), which leaves", "length_ang": 1.59, "bond_order": 0.77, "charge": -1.02, "hydrogen_bonds_accepted": 0}, {"atoms": "Si2–O1", "group": "OH", "length_ang": 1.649, "bond_order": 0.69, "charge": -0.84, "hydrogen_bonds_accepted": 1, "angle_from_the_leaving_atom": 107}, {"atoms": "Si2–O3", "group": "OH", "length_ang": 1.614, "bond_order": 0.8, "charge": -0.9, "hydrogen_bonds_accepted": 0, "angle_from_the_leaving_atom": 116}, {"atoms": "Si2–F4", "group": "F", "length_ang": 1.599, "bond_order": 0.64, "charge": -0.58, "hydrogen_bonds_accepted": 0, "angle_from_the_leaving_atom": 110}]}, {"point": "saddle 1", "what": "Between the two ends of its descents, Si2–O7 forms and H15 moves from O7 to O5.", "unstable_mode_per_cm": "148i", "that_mode_mostly_changes": ["Si2–O7"], "free_energy_at_25_C_kJ_per_mol": {"ωB97M-V": 82.3, "PBE0-D3(BJ)": 84.6, "r²SCAN-D4": 85.2, "LC-ωPBE-D3(BJ)": 84.7, "CCSD(T)": 86.7, "ωB97M-V in C-PCM": 66.8}, "energy_without_thermal_terms_by_ωB97M-V_kJ_per_mol": 36.2, "centre": "Si2", "centre's_charge": 1.99, "centre's_neighbours": [{"atoms": "Si2–O5", "group": "OH(Si), which leaves", "length_ang": 1.752, "bond_order": 0.51, "charge": -0.8, "hydrogen_bonds_accepted": 0}, {"atoms": "Si2–O1", "group": "OH", "length_ang": 1.611, "bond_order": 0.81, "charge": -0.89, "hydrogen_bonds_accepted": 0, "angle_from_the_leaving_atom": 115}, {"atoms": "Si2–O3", "group": "OH", "length_ang": 1.611, "bond_order": 0.81, "charge": -0.89, "hydrogen_bonds_accepted": 0, "angle_from_the_leaving_atom": 115}, {"atoms": "Si2–F4", "group": "F", "length_ang": 1.621, "bond_order": 0.58, "charge": -0.59, "hydrogen_bonds_accepted": 0, "angle_from_the_leaving_atom": 91}, {"atoms": "Si2–O7", "group": "OH₂", "length_ang": 2.232, "bond_order": 0.23, "charge": -0.71, "hydrogen_bonds_accepted": 0, "angle_from_the_leaving_atom": 76}]}, {"point": "intermediate 1", "what": "an adduct", "molecules": "Si₂H₈O₄F⁺", "free_energy_at_25_C_kJ_per_mol": {"ωB97M-V": 53.6, "PBE0-D3(BJ)": 55.4, "r²SCAN-D4": 55.7, "LC-ωPBE-D3(BJ)": 53.8, "CCSD(T)": 57.9, "ωB97M-V in C-PCM": 35.8}, "energy_without_thermal_terms_by_ωB97M-V_kJ_per_mol": 5.6, "centre": "Si2", "centre's_charge": 1.98, "centre's_neighbours": [{"atoms": "Si2–O5", "group": "OH(Si), which leaves", "length_ang": 1.872, "bond_order": 0.41, "charge": -0.8, "hydrogen_bonds_accepted": 0}, {"atoms": "Si2–O1", "group": "OH", "length_ang": 1.626, "bond_order": 0.76, "charge": -0.89, "hydrogen_bonds_accepted": 0, "angle_from_the_leaving_atom": 86}, {"atoms": "Si2–O3", "group": "OH", "length_ang": 1.626, "bond_order": 0.78, "charge": -0.9, "hydrogen_bonds_accepted": 0, "angle_from_the_leaving_atom": 94}, {"atoms": "Si2–F4", "group": "F", "length_ang": 1.61, "bond_order": 0.62, "charge": -0.58, "hydrogen_bonds_accepted": 0, "angle_from_the_leaving_atom": 90}, {"atoms": "Si2–O7", "group": "OH₂", "length_ang": 1.886, "bond_order": 0.41, "charge": -0.66, "hydrogen_bonds_accepted": 0, "angle_from_the_leaving_atom": 178}], "imaginary_modes_counted_as_real_per_cm": ["22i"]}, {"point": "saddle 2", "what": "Between the two ends of its descents, Si2–O5 breaks.", "unstable_mode_per_cm": "61i", "that_mode_mostly_changes": ["Si2–O5"], "free_energy_at_25_C_kJ_per_mol": {"ωB97M-V": 82.8, "PBE0-D3(BJ)": 81.5, "r²SCAN-D4": 81.3, "LC-ωPBE-D3(BJ)": 84.3, "CCSD(T)": 87.0, "ωB97M-V in C-PCM": 69.5}, "energy_without_thermal_terms_by_ωB97M-V_kJ_per_mol": 45.2, "centre": "Si2", "centre's_charge": 2.06, "centre's_neighbours": [{"atoms": "Si2–O5", "group": "OH(Si), which leaves", "length_ang": 3.013, "bond_order": 0.04, "charge": -0.88, "hydrogen_bonds_accepted": 1}, {"atoms": "Si2–O1", "group": "OH", "length_ang": 1.593, "bond_order": 0.84, "charge": -0.9, "hydrogen_bonds_accepted": 0, "angle_from_the_leaving_atom": 62}, {"atoms": "Si2–O3", "group": "OH", "length_ang": 1.593, "bond_order": 0.84, "charge": -0.89, "hydrogen_bonds_accepted": 0, "angle_from_the_leaving_atom": 92}, {"atoms": "Si2–F4", "group": "F", "length_ang": 1.587, "bond_order": 0.66, "charge": -0.56, "hydrogen_bonds_accepted": 0, "angle_from_the_leaving_atom": 79}, {"atoms": "Si2–O7", "group": "OH₂", "length_ang": 1.738, "bond_order": 0.51, "charge": -0.66, "hydrogen_bonds_accepted": 0, "angle_from_the_leaving_atom": 160}]}, {"point": "the products' complex", "molecules": "SiH₃O₃F + SiH₅O⁺", "free_energy_at_25_C_kJ_per_mol": {"ωB97M-V": 42.5, "PBE0-D3(BJ)": 36.4, "r²SCAN-D4": 39.6, "LC-ωPBE-D3(BJ)": 40.2, "CCSD(T)": 45.6, "ωB97M-V in C-PCM": 23.9}, "energy_without_thermal_terms_by_ωB97M-V_kJ_per_mol": 6.1, "centre": "Si2", "centre's_charge": 2.04, "centre's_neighbours": [{"atoms": "Si2–O5", "group": "OH₂(Si), which leaves", "length_ang": 3.625, "bond_order": 0, "charge": -0.69, "hydrogen_bonds_accepted": 0}, {"atoms": "Si2–O1", "group": "OH", "length_ang": 1.613, "bond_order": 0.8, "charge": -0.9, "hydrogen_bonds_accepted": 0}, {"atoms": "Si2–O3", "group": "OH", "length_ang": 1.646, "bond_order": 0.68, "charge": -0.84, "hydrogen_bonds_accepted": 1}, {"atoms": "Si2–F4", "group": "F", "length_ang": 1.598, "bond_order": 0.64, "charge": -0.58, "hydrogen_bonds_accepted": 0}, {"atoms": "Si2–O7", "group": "OH", "length_ang": 1.612, "bond_order": 0.79, "charge": -0.9, "hydrogen_bonds_accepted": 0}]}], "barrier": {"at_25_C_kJ_per_mol": {"ωB97M-V": 82.8, "PBE0-D3(BJ)": 84.7, "r²SCAN-D4": 85.2, "LC-ωPBE-D3(BJ)": 84.7, "CCSD(T)": 87.0, "ωB97M-V in C-PCM": 69.5}, "range_over_the_methods_kJ_per_mol": 17.5, "that_range_as_percent_of_ωB97M-V's_barrier": 21, "by_ωB97M-V_it_runs": "from the separate reactants to saddle 2", "its_parts_by_ωB97M-V_kJ_per_mol": {"energy_in_a_vacuum": -80.4, "the_continuum": 125.7, "zero_point_energy": 1.9, "thermal_enthalpy": -1.2, "minus_T_times_entropy": 36.9}, "the_same_rise_by_the_structures'_B3LYP-D4_kJ_per_mol": 90.4}, "rates": [{"celsius": 25, "barrier_by_ωB97M-V_kJ_per_mol": 82.8, "log10_of_the_rate_per_second_with_1_mol_per_L_of_etchant": {"ωB97M-V": -1.7, "PBE0-D3(BJ)": -2.0, "r²SCAN-D4": -2.1, "LC-ωPBE-D3(BJ)": -2.0, "CCSD(T)": -2.4, "ωB97M-V in C-PCM": 0.6}, "log10_of_the_dilute_rate_constant_from_the_separate_reactants_by_ωB97M-V_L_per_mol_s": -1.7}, {"celsius": 80, "barrier_by_ωB97M-V_kJ_per_mol": 89.6, "log10_of_the_rate_per_second_with_1_mol_per_L_of_etchant": {"ωB97M-V": -0.4, "PBE0-D3(BJ)": -0.7, "r²SCAN-D4": -0.8, "LC-ωPBE-D3(BJ)": -0.7, "CCSD(T)": -1.1, "ωB97M-V in C-PCM": 1.6}}, {"celsius": 160, "barrier_by_ωB97M-V_kJ_per_mol": 100.0, "log10_of_the_rate_per_second_with_1_mol_per_L_of_etchant": {"ωB97M-V": 0.9, "PBE0-D3(BJ)": 0.6, "r²SCAN-D4": 0.5, "LC-ωPBE-D3(BJ)": 0.6, "CCSD(T)": 0.4, "ωB97M-V in C-PCM": 2.6}}], "net_reaction": {"about": "That bond's reaction with the neutral reagent, between separate molecules in the continuum with no explicit water, each at 1 mol/L but for water, which is pure. Against eight measured equilibria, ωB97M-V's net reactions are 28 kJ/mol (109%) too favourable for the four in which HF replaces a borate's OH, and 6 (47%) off on average for the rest.", "smiles": "O + O[Si](O)(F)O[SiH3] >> O[SiH3] + O[Si](O)(O)F", "free_energy_at_25_C_kJ_per_mol": {"ωB97M-V": 3.5, "PBE0-D3(BJ)": 3.8, "r²SCAN-D4": 2.5, "LC-ωPBE-D3(BJ)": 5.3, "CCSD(T)": 6.0, "ωB97M-V in C-PCM": 4.3}, "energy_without_thermal_terms_by_ωB97M-V_kJ_per_mol": 18.3}, "other_saddles_or_held_points": {"about": "These are the structures' own B3LYP-D4 energies, with no thermal terms, above the reactants' complex. None is on the paths above.", "list": [{"between": ["the reactants' complex", "an adduct"], "is_a_saddle": true, "energy_kJ_per_mol": 62.4, "changing_bonds_ang": ["Si–O 2.34", "O–H 2.13"]}]}, "starts_in_the_search": 12160, "series": ["Si–OSiH₃, with OH or F on the centre, in which what changes is the number of F groups on the centre", "Si(OH)₂F–OSiH₃ with each etchant"], "structures_ang": {"the separate cluster": ["O -0.941 -0.602 2.108", "Si -0.196 0.343 1.020", "O 1.367 0.497 1.417", "F -0.907 1.789 1.046", "O -0.298 -0.211 -0.478", "Si 0.208 -0.415 -2.037", "H -1.900 -0.738 2.070", "H 1.624 0.772 2.311", "H -0.472 0.583 -2.893", "H -0.159 -1.785 -2.459", "H 1.676 -0.231 -2.105"], "the reactants' complex": ["O -0.511 0.613 1.394", "Si 0.059 -0.927 1.250", "O -0.936 -2.029 1.883", "F 1.378 -1.053 2.144", "O 0.433 -1.133 -0.281", "Si 0.651 -0.933 -1.907", "O -0.241 2.563 -0.184", "H -0.912 0.917 2.226", "H -1.807 -2.204 1.495", "H 0.099 -2.119 -2.597", "H 2.101 -0.805 -2.172", "H -0.061 0.294 -2.334", "H 0.712 2.741 -0.317", "H -0.620 2.331 -1.056", "H -0.345 1.746 0.457"], "saddle 1": ["O -1.650 1.419 -0.026", "Si -0.953 -0.006 0.250", "O -1.634 -1.446 0.005", "F -0.944 0.011 1.871", "O 0.799 0.005 0.219", "Si 1.945 0.041 1.574", "O -0.439 -0.030 -1.922", "H -1.917 1.702 -0.913", "H -1.894 -1.747 -0.878", "H 3.233 0.060 0.863", "H 1.699 -1.193 2.334", "H 1.649 1.277 2.311", "H -0.549 0.735 -2.511", "H -0.503 -0.825 -2.479", "H 1.159 -0.004 -0.698"], "intermediate 1": ["O -0.098 0.230 -1.332", "Si 0.800 -0.017 0.001", "O 1.147 1.088 1.142", "F 1.418 -1.489 0.211", "O -0.788 -0.576 0.821", "Si -2.408 -0.408 0.208", "O 2.374 0.541 -0.875", "H 0.249 0.733 -2.084", "H 0.521 1.231 1.868", "H -2.613 1.018 -0.085", "H -2.551 -1.280 -0.969", "H -3.225 -0.872 1.345", "H -0.691 -1.046 1.672", "H 2.745 -0.002 -1.596", "H 3.120 0.848 -0.326"], "saddle 2": ["O 0.017 1.476 -0.814", "Si -1.155 0.610 -0.169", "O -1.569 0.886 1.344", "F -1.092 -0.943 -0.490", "O 1.675 -0.038 0.639", "Si 2.263 -1.552 0.237", "O -2.492 1.188 -1.116", "H 0.908 1.208 -0.488", "H -1.855 0.196 1.965", "H 1.653 -2.588 1.104", "H 1.866 -1.749 -1.172", "H 3.737 -1.586 0.381", "H 1.888 0.334 1.510", "H -2.408 1.520 -2.036", "H -3.436 1.038 -0.896"], "the products' complex": ["O -3.015 -0.625 0.491", "Si -1.695 0.249 0.801", "O -0.401 -0.630 1.313", "F -2.156 1.214 1.988", "O 1.836 -0.354 0.242", "Si 1.980 0.115 -1.437", "O -1.035 1.071 -0.418", "H -3.023 -1.290 -0.215", "H -0.464 -1.295 2.019", "H 3.338 -0.326 -1.794", "H 1.814 1.575 -1.520", "H 0.908 -0.651 -2.086", "H -1.553 1.637 -1.010", "H 2.551 -0.203 0.891", "H 0.916 -0.486 0.735"]}, "run_times": ["search by a learned potential (OrbMol-v2) plus a model of solvation, 2 runs (11 to 15 atoms): 97 to 894 s each on 16 vCPUs (AMD EPYC).", "convergence of saddles, with the descents to their ends, by B3LYP-D4 in C-PCM water, in PySCF, 6 runs (15 atoms): 54 to 568 s each on 4 vCPUs (AMD EPYC, Intel Xeon).", "relaxation of the lowest candidates by B3LYP-D4 in C-PCM water, in PySCF, 8 runs (3 to 15 atoms): 15 to 347 s each on 4 vCPUs (AMD EPYC).", "vibrations by B3LYP-D4 in C-PCM water, in PySCF, 5 runs (15 atoms): 110 to 210 s each on 16 vCPUs (AMD EPYC, Intel Xeon).", "vibrations by B3LYP-D4 in C-PCM water, in PySCF, 5 runs (3 to 11 atoms): 7 to 245 s each on 4 vCPUs (AMD EPYC, Intel Xeon).", "search by a learned potential (OrbMol-v2) plus a model of solvation, 4 runs (3 to 8 atoms): 10 to 142 s each on 4 vCPUs (AMD EPYC).", "def2-TZVPD single points in PySCF, in four functionals in SMD water, and in ωB97M-V also in C-PCM and a vacuum, 10 runs (3 to 15 atoms): 18 to 353 s each on 4 vCPUs (AMD EPYC, Intel Xeon)."]}